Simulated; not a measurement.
{"series": "on θ-TaN(0001), with a full layer of NH in the places of the next N: first Ta(NtBu)(NEt₂)₃ binds at N–H and loses NEt₂ as HNEt₂; and in this step HY replaces the grafted group's NEt₂ with Y, releasing HNEt₂", "what_changes": "the molecule HY", "about": "These values are gathered from the members' own records, and the series may have further members that aren't given here. A pair of members is compared in the methods that have both. The methods disagree on it if two put it in opposite orders, each by more than any stated margin, and it's otherwise too close to tell if one is within that margin. Signs are counted likewise. A percentage is null where the mean size is within the margin. Agreement between methods doesn't show that they're right.", "quantities": [{"quantity": "the adsorption energy, in eV", "methods_and_checks": ["Plane-wave PAW DFT on slabs in the DFT code, with no zero-point terms. A learned potential proposed the structures, r²SCAN+rVV10 converged them, and any other method is a single point on those. This sort of step missed our check against measurements. Against 4 measured apparent activation energies, of silanes with silica's OH and of water with Al–CH₃, with zero-point terms added, r²SCAN+rVV10 was off by 0.27 eV on average (31% of their mean size), and too low in 2. On the same structures the error was 0.26 eV (30%) in HSE06-D3(BJ), 0.28 eV (33%) in rev-vdW-DF2, 0.48 eV (56%) in RPBE. Of 5 differences over 0.3 eV between those cases, r²SCAN+rVV10 had the right sign in 3, and was off by 0.45 eV (55%) on average. One reference was measured in supercritical CO₂, and one is our slope through two measured rates. No barrier of a metal precursor, or on a nitride, was checked. As a rough test of energies, one molecule's ligand exchanges in r²SCAN+rVV10 released this share of a whole cycle's measured heat, which includes the film's condensation: 72% for Al₂O₃. RPBE has no dispersion term, so can put a state that dispersion binds, as it does a large adsorbed molecule, far too high. The methods' agreement is therefore also counted without it."], "members": [{"member": "NH₃", "note": "Its own record lists a doubt.", "r²SCAN+rVV10": -0.21, "rev-vdW-DF2": -0.12, "RPBE": 0.19}, {"member": "N₂H₄", "note": "Its own record lists a doubt.", "r²SCAN+rVV10": -0.31, "rev-vdW-DF2": -0.21, "RPBE": 0.23}], "agreement": {"margin": 0.03, "all methods but RPBE": {"on_each_member's_sign": {"agree": 2, "disagree": 0}, "on_each_pair's_order": {"agree": 1, "disagree": 0}}, "all methods": {"on_each_member's_sign": {"agree": 0, "disagree": 2}, "on_each_pair's_order": {"agree": 0, "disagree": 1}}, "rev-vdW-DF2 against r²SCAN+rVV10": {"on_each_member's_sign": {"agree": 2, "disagree": 0}, "on_each_pair's_order": {"agree": 1, "disagree": 0}, "mean_difference": 0.095, "mean_absolute_difference_as_percent_of_the_mean_size": 36.5, "mean_absolute_difference_in_changes_between_members_as_percent_of_their_mean_size": 10.0}, "RPBE against r²SCAN+rVV10": {"on_each_member's_sign": {"agree": 0, "disagree": 2}, "on_each_pair's_order": {"agree": 0, "disagree": 1}, "mean_difference": 0.47, "mean_absolute_difference_as_percent_of_the_mean_size": 180.8, "mean_absolute_difference_in_changes_between_members_as_percent_of_their_mean_size": 140.0}}}, {"quantity": "the reaction energy, in eV"}]}